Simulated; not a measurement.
{"formula": "Na2NiO2", "space_group": "Cmc2_1", "property": "effective masses", "method": {"name": "r²SCAN+U without spin–orbit coupling or phonons, as the bare bands' conductivity masses, averaged over each edge's carriers at 300 K", "program": "The DFT code and BoltzTraP2 26.3.1"}, "notes": ["A carrier's mass is the harmonic mean over directions.", "The distance to the next band is the least at one k-point, among the states within 0.1 eV of the edge.", "Coordinates of k are in the reciprocal axes of the conventional cell.", "The remaining notes are on the crystal's structure and ground state.", "In a compound of low-spin Fe, Co or Ni without moments, the gap in r²SCAN+U can be too wide as well as too narrow."], "caution": "Some of these results are doubtful; see the notes after them.", "structure": {"cell": {"a": 2.811, "b": 10.034, "c": 8.233}, "sites": [["Na", "4a", 0, 0.1041, 0], ["Na", "4a", 0, 0.3501, 0.1781], ["Ni", "4a", 0, 0.3785, 0.8459], ["O", "4a", 0, 0.0199, 0.2578], ["O", "4a", 0, 0.2212, 0.4406]], "relaxed_in": "r²SCAN+U (U = 2.4 eV on Ni)", "starting_structure": "a measured one from the Crystallography Open Database"}, "values": {"electron_mass_mₑ": 2.3, "electron_masses_by_direction_mₑ": {"along a": 0.91, "along b": 8.5, "along c": 14}, "electron_density_of_states_mass_mₑ": 11, "effective_density_of_conduction_states_at_300_K_per_cm3": 9.3e+20, "conduction_bottom_at": "near k = (0.26, 0.64, 0.07)", "distance_to_the_next_conduction_band_eV": 0.0, "hole_mass_mₑ": 3.6, "hole_masses_by_direction_mₑ": {"along a": 1.4, "along b": 12, "along c": 28}, "hole_density_of_states_mass_mₑ": 14, "effective_density_of_valence_states_at_300_K_per_cm3": 1.4e+21, "valence_top_at": "zone-boundary point k = (0.5, 0.5, 0)", "distance_to_the_next_valence_band_eV": 0.0}, "ground_state": {"method": "r²SCAN+U", "program": "dft", "energy_above_hull_meV_per_atom": 0, "magnetic_order": "none"}, "notes_on_the_results": {"notes": ["HSE06 puts the conduction bottom at Γ, so the electrons' masses may differ from these."], "on_the_method": {"known_error": "We have no test on bands as narrow as its holes', whose masses depend strongly on the functional and the U, and whose real carriers often hop as small polarons."}}, "run_times": {"this_property": ["r²SCAN+U single point with band energies, 2 runs (10 atoms, 432 k-points): 22 s (bands at 1 k-point) and 30 s (bands at 96 k-points) on 4 vCPUs (AMD EPYC).", "r²SCAN+U single point with band energies, 4 runs (10 atoms, 432 k-points): from 13 s (bands at 264 k-points) to 21 s (bands at 320 k-points) on 16 vCPUs (AMD EPYC), summing to 67 s.", "BoltzTraP2, band interpolation and Boltzmann transport (10 atoms, 4 bands, 601 irreducible k-points): 7 s on 4 vCPUs (Intel Xeon).", "Together these used 22 vCPU-minutes."]}}